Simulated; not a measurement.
{"formula": "C12H12CoO6", "space_group": "P2_1/c", "property": "band gap", "method": {"name": "HSE06, without phonons or spin–orbit coupling", "program": "dft", "known_error": "In our tests on 44 magnetic insulators of 3d metals, HSE06 missed the measured gap, mostly an edge of absorption, by 0.7 eV on average, and was usually too wide."}, "notes": ["The least direct gap is taken within one spin.", "HSE06's band edges were sought on its k-mesh, at points where the ground state's bands lie at or near their edges, and where its own levels pointed to a narrower gap. So a place that symmetry doesn't fix is usually taken from those bands, and is only rough.", "Excitations within a partly filled d shell can absorb light far below this gap.", "Coordinates of k are in the reciprocal axes of the conventional cell.", "The remaining notes are on the crystal's structure and ground state.", "r²SCAN+rVV10 can choose the wrong magnetic order, or give one to a crystal that really has none."], "caution": "The crystal's structure or ground state is in some doubt; see the notes after the results.", "values": {"band_gap_eV": 2.88, "gap_type": "indirect", "valence_top_at": "Γ", "conduction_bottom_at": "zone-boundary point k = (0.5, 0.5, −0.5)", "least_direct_gap_eV": 2.91, "least_direct_gap_at": "near k = (0.5, 0.17, 0)"}, "structure": {"cell": {"a": 12.81, "b": 6.241, "c": 7.226, "beta": 92.92}, "sites": [["Co", "2a", 0, 0, 0], ["H", "4e", 0.0731, 0.1216, 0.6245], ["H", "4e", 0.081, 0.1083, 0.4089], ["H", "4e", 0.2429, 0.0771, 0.1129], ["H", "4e", 0.297, 0.6094, 0.2086], ["H", "4e", 0.3657, 0.2169, 0.4623], ["H", "4e", 0.4592, 0.6549, 0.1498], ["C", "4e", 0.1453, 0.7499, 0.7531], ["C", "4e", 0.2532, 0.7424, 0.6939], ["C", "4e", 0.2941, 0.5618, 0.6264], ["C", "4e", 0.399, 0.535, 0.5641], ["C", "4e", 0.4251, 0.1594, 0.9792], ["C", "4e", 0.4763, 0.6941, 0.5836], ["O", "4e", 0.0764, 0.2084, 0.5131], ["O", "4e", 0.0881, 0.5829, 0.7377], ["O", "4e", 0.114, 0.5747, 0.3181]], "relaxed_in": "r²SCAN+rVV10", "starting_structure": "a measured one from the Crystallography Open Database"}, "ground_state": {"method": "r²SCAN+rVV10", "program": "dft", "energy_above_hull_meV_per_atom": 164, "band_gap_eV": 1.12, "magnetic_order": "ferromagnetic", "kind_of_order_is_decided_in_this_method": false}, "notes_on_the_results": {"notes": ["Both edges belong to the minority spin.", "The remaining notes are on the crystal's structure and ground state.", "Its volume ends 6% smaller than in the measured structure from which it began.", "The magnetic order is undecided, since the lowest states are too close to rank with confidence."]}, "run_times": {"this_property": ["HSE06 single point with band energies (62 atoms, 18 k-points, bands at 7 k-points, spin-polarised): 92 s on 32 vCPUs (AMD EPYC)."]}}